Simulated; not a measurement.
{"formula": "Li2PdO2", "space_group": "Immm", "property": "lattice thermal conductivity", "of": {"temperature_K": 600}, "method": {"name": "the phonons' Boltzmann equation with three-phonon, four-phonon and isotope scattering, and wave-like tunnelling between branches, on forces from r²SCAN", "program": "The DFT code, phono3py 4.13 and FourPhonon 1.3, with our own scripts for the force constants", "known_error": "In our test of r²SCAN near 300 K on 7 crystals with such strongly damped phonons, it was typically a factor of 1.4 from the measured value, and mostly too low."}, "notes": ["The conductivity is a mean over directions, for the perfect lattice as it is at 0 K, whether or not that survives to this temperature.", "The force constants were fitted to the forces in 138 randomly displaced supercells, with Born charges found by perturbation theory with r²SCAN.", "The strongest bonds set the cubic forces' share, which says little of a loosely held atom.", "The carriers' medians are weighted by the heat that each mode carries, and that of the free path needn't be the product of the other two. These medians follow whichever modes still carry the heat, so more scattering can raise them.", "The carriers' speed along a direction is only its part that way, and the figures that name no direction are of the mean.", "Branches are counted from the lowest at each wavevector.", "The phonons' mesh has 2,550 wavevectors, and a listed mode's share of the heat is that of all its equivalent wavevectors together. The modes nearest Γ also stand for the longer waves that the mesh misses, so their shares, and those of the lowest frequencies, depend on the mesh. The four-phonon rates are sampled at random, so the lifetime and share of a mode that is scattered mostly that way can be far off.", "Tunnelling between branches is in the conductivity, and is left out of the shares of the heat and of the medians.", "Wavevectors q are in the reciprocal axes of the conventional cell.", "The remaining notes are on the crystal's structure and ground state.", "In our tests on compounds of Rh, Ir, Pd, Pt or Au with oxygen or a halogen, the gap in r²SCAN was typically 30 to 50% narrower than HSE06's, which may itself be too wide."], "caution": "Some of these results are doubtful; see the notes after them.", "values": {"conductivity_W_per_m_K": 9.3, "conductivity_by_axis_W_per_m_K": {"a": 16, "b": 5.7, "c": 6.8}, "isotopically_pure_conductivity_W_per_m_K": 9.5, "conductivity_in_100_nm_grains_W_per_m_K": 6.8, "conductivity_by_axis_within_one_100_nm_grain_W_per_m_K": {"a": 12, "b": 4.0, "c": 4.3}, "frequency_below_which_heat_is_carried_in_100_nm_grains_cm-1": {"50%": 119, "90%": 260}, "percent_of_heat_by_the_lowest_three_branches_in_100_nm_grains": 83, "lattice_thermal_diffusivity_mm2_per_s": 2.5, "isochoric_heat_capacity_MJ_per_m3_K": 3.72, "heat_carriers": {"median_free_path_nm": 16, "median_speed_km_per_s": 3.4, "median_lifetime_ps": 4.6, "percent_of_heat_capacity_that_carries_half_the_heat": 1.8}, "heat_carriers_along_the_best_direction": {"median_speed_km_per_s": 3.5, "median_lifetime_ps": 2.9, "percent_of_heat_capacity_that_carries_half_the_heat": 1.9}, "heat_carriers_along_the_worst_direction": {"median_speed_km_per_s": 2.2, "median_lifetime_ps": 6.1, "percent_of_heat_capacity_that_carries_half_the_heat": 0.62}, "frequency_below_which_heat_is_carried_cm-1": {"50%": 94, "90%": 236}, "percent_of_heat_by_frequency_cm-1": {"0 to 50": 26, "50 to 100": 28, "100 to 150": 17, "150 to 200": 14, "200 to 250": 8, "250 to 300": 3, "300 to 350": 2, "over 350": 3}, "percent_of_heat_by_branch": {"1": 28, "2": 23, "3": 36, "4": 6, "5": 1, "6": 1, "7 to 15": 4}, "modes_that_carry_the_most_heat": [{"branch": 1, "at": "q = (0, 0, 1/5)", "equivalent_wavevectors": 2, "frequency_cm-1": 16, "speed_km_per_s": 2.2, "lifetime_ps": 340, "percent_of_heat": 2.5}, {"branch": 3, "at": "q = (1/17, 1/15, 0)", "equivalent_wavevectors": 4, "frequency_cm-1": 53, "speed_km_per_s": 6.6, "lifetime_ps": 25, "percent_of_heat": 2.4}, {"branch": 1, "at": "q = (1/17, 0, 1/5)", "equivalent_wavevectors": 4, "frequency_cm-1": 25, "speed_km_per_s": 2.9, "lifetime_ps": 120, "percent_of_heat": 2.4}, {"branch": 1, "at": "q = (0, 1/15, 0)", "equivalent_wavevectors": 2, "frequency_cm-1": 12, "speed_km_per_s": 2.1, "lifetime_ps": 440, "percent_of_heat": 2.2}, {"branch": 3, "at": "q = (0, 0, 1/5)", "equivalent_wavevectors": 2, "frequency_cm-1": 42, "speed_km_per_s": 5.6, "lifetime_ps": 40, "percent_of_heat": 1.9}, {"branch": 1, "at": "q = (1/17, 0, 0)", "equivalent_wavevectors": 2, "frequency_cm-1": 19, "speed_km_per_s": 2.9, "lifetime_ps": 170, "percent_of_heat": 1.8}, {"branch": 2, "at": "q = (0, 1/15, 0)", "equivalent_wavevectors": 2, "frequency_cm-1": 17, "speed_km_per_s": 2.7, "lifetime_ps": 210, "percent_of_heat": 1.8}, {"branch": 2, "at": "q = (1/17, 0, 1/5)", "equivalent_wavevectors": 4, "frequency_cm-1": 36, "speed_km_per_s": 3.7, "lifetime_ps": 55, "percent_of_heat": 1.8}], "heat_capacity_weighted_anharmonic_linewidth_percent_of_frequency": 4.8, "that_linewidth_without_four_phonon_scattering_percent": 3.1, "cubic_forces_at_classical_thermal_displacements_percent_of_harmonic": 27, "four_phonon_percent_of_heat_carrying_phonons_scattering": 16, "tunnelling_percent_of_conductivity": 4}, "structure": {"cell": {"a": 2.991, "b": 3.743, "c": 9.203}, "sites": [["Li", "4i", 0, 0, 0.2992], ["Pd", "2a", 0, 0, 0], ["O", "4j", 0.5, 0, 0.1509]], "relaxed_in": "r²SCAN", "starting_structure": "a measured one from the Crystallography Open Database"}, "ground_state": {"method": "r²SCAN", "program": "dft", "energy_above_hull_meV_per_atom": 0, "magnetic_order": "none"}, "notes_on_the_results": {"notes": ["The conductivity would be 21% higher without four-phonon scattering, and 1% lower in the relaxation-time approximation.", "Our own correction for the longest sound waves, which phono3py's mesh samples poorly, gives 9% of the conductivity.", "The grains' walls are taken to scatter every phonon. The conductivity in grains includes 0.40 W/(m K) of tunnelling, which was calculated again with the walls' scattering added to the modes' widths. The values by axis within one grain include tunnelling.", "Tunnelling isn't calculated again for the mean values without four-phonon scattering and with one isotope of each element, but is held at 0.39 W/(m K).", "By the fitted force constants, the lowest optical mode at Γ is 235 cm⁻¹, moving the atoms mostly along b, with 43% of its kinetic energy on O, 30% on Pd and 27% on Li; and the lowest mode of the waves that double the cell, at q = (0, 1/2, 1/2), is 76 cm⁻¹, with 83% of its kinetic energy on Pd and 13% on O. A mode can be low because its atoms are heavy, so these shares needn't show which atom is held most loosely.", "At 600 K its phonons are strongly damped. Heat then also shifts their frequencies, which is left out, and can change the value by a third or more.", "A separate calculation of its harmonic spectrum, by frozen waves, found no imaginary mode at its own wavevectors."]}, "run_times": {"this_property": ["Drawing of randomly displaced supercells: 1 s on 4 vCPUs (AMD EPYC).", "r²SCAN single point, 138 runs: from 7 s (20 atoms, 32 k-points) to 21 s (30 atoms, 32 k-points) on 4 vCPUs (AMD EPYC), summing to 33 min.", "r²SCAN single point, 4 runs (30 atoms): from 9 s (54 k-points) to 11 s (45 k-points) on 16 vCPUs (AMD EPYC), summing to 39 s.", "r²SCAN DFPT permittivity and Born charges with their ground state (5 atoms, 320 k-points, further k-points of its own for the field's response): 23 s on 4 vCPUs (AMD EPYC).", "phono3py and FourPhonon, phonon Boltzmann transport with three-phonon scattering and randomly sampled four-phonon processes, after a fit of force constants to given forces (5 atoms, 2,550 three-phonon q-points): 4.0 min on 16 vCPUs (AMD EPYC).", "Together these used 3.4 vCPU-hours."]}}